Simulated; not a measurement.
{"formula": "BiRhTiO6", "space_group": "P312", "property": "Bader charges", "method": {"name": "r²SCAN, with Bader's analysis of the density", "program": "our DFT code", "known_error": "In our tests on over 100 crystals, our DFT code's and VASP's mean charges of an element differed by 0.01 e in the median, and by about 0.3 e at most, in perchlorates, where our DFT code's match a calculation with all the electrons."}, "notes": ["A Bader charge is not an oxidation state: in a salt it's usually smaller, and in an alloy it also counts how the atoms share the space.", "Our own script averages the atoms' charges, and gives any maximum of the density on a bond between two like atoms of a non-metal or metalloid to those atoms.", "Electrons between the atoms, as in an electride, count as an atom's unless the density has a maximum there.", "The values leave out spin–orbit coupling."], "structure": {"cell": {"a": 5.068, "c": 4.763}, "sites": [["Bi", "1a", 0, 0, 0], ["Rh", "1d", "1/3", "2/3", 0.5], ["Ti", "1f", "2/3", "1/3", 0.5], ["O", "6l", 0.3571, 0.0052, 0.73]], "relaxed_in": "r²SCAN", "starting_structure": "a calculated one from the Alexandria database"}, "values": {"mean_charges_e": {"Bi": 2.4, "Rh": 1.6, "Ti": 2.34, "O": -1.06}, "mean_basin_volumes_Å3": {"Bi": 14.6, "Rh": 10.8, "Ti": 6.8, "O": 12.3}}, "ground_state": {"method": "r²SCAN", "program": "our DFT code", "energy_above_hull_meV_per_atom": 82, "magnetic_order": "none"}, "run_times": {"this_property": ["Our DFT code, r²SCAN single point with Bader charges (9 atoms, 1,100 k-points): 33 s on 4 vCPUs (AMD EPYC)."]}}